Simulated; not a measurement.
{"formula": "Zn2CrTa2O8", "space_group": "C2/c", "property": "refractive index and optical absorption", "method": {"name": "r²SCAN+U by independent particles, moved to HSE06's gap, without excitons, local fields, phonons or spin–orbit coupling", "program": "dft", "known_error": "We have no test on magnets, and in our tests on 54 other crystals with direct gaps over 1.2 eV, it missed the refractive index measured below the gap by 3% on average."}, "notes": ["The onsets share the error of HSE06's gap. In our tests on 44 magnetic insulators of 3d metals, HSE06 missed the measured gap, mostly an edge of absorption, by 0.7 eV on average, and was usually too wide.", "Coordinates of k are in the reciprocal axes of the conventional cell.", "The remaining notes are on the crystal's structure and ground state.", "In our tests on oxides, the gap in r²SCAN with a U missed measured ones by 0.5 eV on average, and was about as often too wide as too narrow.", "r²SCAN+U can choose the wrong magnetic order, or give one to a crystal that really has none."], "caution": "Some of these results are doubtful; see the notes after them.", "structure": {"cell": {"a": 19.23, "b": 5.931, "c": 5.204, "beta": 91.33}, "sites": [["Zn", "8f", 0.2205, 0.1525, 0.237], ["Cr", "4e", 0, 0.1457, 0.25], ["Ta", "8f", 0.1167, 0.3427, 0.7328], ["O", "8f", 0.0588, 0.1334, 0.5761], ["O", "8f", 0.072, 0.3864, 0.0639], ["O", "8f", 0.1812, 0.3977, 0.4358], ["O", "8f", 0.1932, 0.1452, 0.8647]], "relaxed_in": "r²SCAN+U (U = 1 eV on Cr)", "starting_structure": "a calculated one from the Materials Project"}, "values": {"refractive_index_at_long_wavelengths": 2.15, "electronic_permittivity": 4.64, "refractive_index_at_589_nm": 2.29, "refractive_index_at_589_nm_by_polarisation": {"at 27° from c": 2.23, "at 25° from a": 2.3, "along b": 2.34}, "birefringence_at_long_wavelengths": 0.039, "birefringence_at_589_nm": 0.114, "abbe_number": null, "onset_of_direct_absorption_at_1_per_μm_eV": 2.32, "onset_above_band_gap_eV": 0.04, "onset_of_direct_absorption_at_10_per_μm_eV": 2.8, "direct_absorption_at_589_nm_per_μm": 0, "efficiency_of_an_ideal_solar_cell_0.5_μm_thick_by_direct_absorption_percent": 14.8}, "ground_state": {"method": "r²SCAN+U", "program": "dft", "energy_above_hull_meV_per_atom": 76, "magnetic_order": "antiferromagnetic"}, "notes_on_the_results": {"notes": ["Every transition is moved up by 1.27 eV, which makes the least direct gap 2.30 eV, as in HSE06. The band gap in HSE06 is 2.28 eV, and without phonons nothing is absorbed between the two.", "The transition across r²SCAN+U's least direct gap, at the zone-boundary point k = (1, 0, 0), is weak: its Kane energy 2|p|²/m is 0.02 eV, as a mean over polarisations. No transition at that point up to 3.0 eV higher has a mean Kane energy of 1 eV.", "Some polarisation reaches 1 per μm at 2.30 eV, and at 2.38 eV all of them do, a spread of 0.08 eV. The first polarisation lies at 13° from c and the last at 32° from a, 72° apart.", "Up to 9 eV, the mean ε₂, smoothed by 0.1 eV, has peaks of 2.1 at 3.4 eV, 0.99 at 5.2 eV and 5.6 at 7.4 eV.", "The mean index rises by 0.1253 from 656 to 486 nm, for an Abbe number of 10.3, which doesn't count, since the crystal absorbs at or near those wavelengths.", "Sunlight (AM1.5G) offers 9.3 mA/cm² above the band gap of 2.28 eV, of which a film 500 nm thick on a mirror, with no reflection at its front, absorbs 8.2. With only the radiative loss of a perfect absorber with that gap, a film's efficiency would be 14.8%. That is as uncertain as the absorption near the edge.", "The shift exceeds the gap that it corrects, so the strength of the absorption near the edge is uncertain. Where that absorption is strong, the index is uncertain too, even at long wavelengths. In a magnet one shift for all transitions is crude, and those within an ion's own shell, which colour many such crystals, are missing."]}, "run_times": {"this_property": ["HSE06 single point with band energies (26 atoms, 25 k-points, bands at 6 k-points, spin-polarised): 53 s on 16 vCPUs (AMD EPYC).", "r²SCAN+U single point with independent-particle optics (26 atoms, 128 k-points, 32-point k-mesh for the optics, 211 bands, k·p interpolation between the k-points, spin-polarised): 84 s on 16 vCPUs (AMD EPYC).", "r²SCAN+U single point with independent-particle optics (26 atoms, 128 k-points, 1 k-point for the optics, 63 empty bands, spin-polarised): 90 s on 16 vCPUs (AMD EPYC).", "Together these used 61 vCPU-minutes."]}}